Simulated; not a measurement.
{"formula": "La2CdSi2", "space_group": "P4/mbm", "property": "plasma frequency and Fermi velocity", "method": {"name": "r²SCAN", "program": "The DFT code and BoltzTraP2 26.3.1", "known_error": "In our tests on 28 metals, its plasma frequencies missed the measured ones by 13% in the median and were mostly too high, most of all in the magnets Fe and FeSn, at 1.7 and 2.6 times the measured."}, "notes": ["BoltzTraP2 interpolated the bands from 224 irreducible k-points. The sums over the Fermi surface are at 300 K, without spin–orbit coupling. The plasma frequency is Drude's, unscreened. All electrons are taken to have one mean free path λ, which isn't calculated. Correlations that make electrons heavier are left out."], "values": {"plasma_frequency_eV": 2.45, "rms_fermi_velocity_1e5_m_per_s": 3.74, "resistivity_times_mean_free_path_1e-16_ohm_m2": 32.7, "lowest_plasma_frequency_eV": 2.43, "highest_plasma_frequency_eV": 2.47, "resistivity_times_mean_free_path_along_best_axis_1e-16_ohm_m2": 29.1, "resistivity_times_mean_free_path_along_worst_axis_1e-16_ohm_m2": 34.9}, "structure": {"cell": {"a": 7.542, "c": 4.459}, "sites": [["La", "4g", 0.1807, 0.6807, 0], ["Cd", "2b", 0, 0, 0.5], ["Si", "4h", 0.3885, 0.8885, 0.5]], "relaxed_in": "r²SCAN", "starting_structure": "a calculated one from the Alexandria database"}, "ground_state": {"method": "r²SCAN", "program": "dft", "energy_above_hull_meV_per_atom": 0, "magnetic_order": "none"}, "notes_on_the_results": {"notes": ["The plasma frequency is 2.43 eV in the ab plane and 2.47 along c, with a root mean square of 2.45. On their own k-mesh, these sums have 0.41 states per eV and atom at the Fermi level.", "The resistivity times λ is 34.9 × 10⁻¹⁶ Ω m² in the ab plane and 29.1 along c, with a harmonic mean of 32.7."]}, "run_times": {"this_property": ["r²SCAN single point with band energies (10 atoms, 180 k-points, bands at 42 k-points): 24 s on 4 vCPUs (Intel Xeon).", "r²SCAN single point with band energies, 4 runs (10 atoms, 180 k-points): from 6 s (bands at 96 k-points) to 18 s (bands at 320 k-points) on 16 vCPUs, summing to 51 s.", "BoltzTraP2, band interpolation and Boltzmann transport, 3 runs (10 atoms): from 3 s (6 bands, 96 irreducible k-points) to 5 s (7 bands, 224 irreducible k-points) on 4 vCPUs (Intel Xeon), summing to 12 s.", "Together these used 16 vCPU-minutes."]}}